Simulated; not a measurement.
{"material": "amorphous Ge₄₈S₃₇Se₁₅", "nominal_atomic_percent": {"Ge": 48.0, "S": 37.0, "Se": 15.0}, "how_its_cells_were_made": "A learned potential (a NEP) cooled 6 melts of about 100 atoms (starting temperature 1200 K) at 0.7 K/ps, under 0.3 GPa, and another, PET-MAD, annealed them. VASP, in r²SCAN+rVV10 without spin, then relaxed each glass's atoms and volume at 0 K. The melts were cooled under a load, which was chosen to bring six trial glasses near their measured densities. So fast a quench leaves more disorder than a real glass has, and the composition may really crystallise or unmix.", "cell": "Number 2 of 6. One cell's values scatter about the glass's.", "atoms_in_the_cell": {"Ge": 48, "S": 37, "Se": 15}, "structure": {"method": "A learned potential's quench, last relaxed in r²SCAN+rVV10 by our DFT code.", "cubic_cell_side_angstrom": 13.647, "positions_angstrom": {"Ge": [[5.75, 10.06, 9.87], [11.23, 7.39, 1.54], [4.53, 6.1, 10.7], [0.23, 12.81, 4.27], [6.17, 10.51, 4.76], [10.16, 2.8, 7.22], [13.0, 2.61, 5.21], [10.21, 12.01, 3.76], [12.47, 12.27, 9.9], [10.68, 5.4, 0.02], [7.44, 12.26, 12.26], [10.45, 3.39, 10.54], [1.61, 2.79, 6.48], [11.23, 4.82, 4.02], [5.59, 1.62, 11.92], [5.56, 4.79, 1.3], [2.97, 6.62, 6.94], [1.07, 0.23, 2.08], [0.56, 1.83, 10.01], [3.07, 9.94, 4.54], [3.51, 8.06, 13.41], [7.19, 2.13, 6.45], [2.75, 9.68, 8.79], [2.8, 4.02, 10.91], [3.95, 2.6, 9.08], [9.26, 9.6, 9.22], [0.47, 11.75, 11.64], [12.91, 9.13, 3.03], [9.44, 0.27, 2.09], [11.37, 6.74, 9.82], [7.36, 0.05, 5.16], [10.62, 10.73, 13.02], [13.12, 3.69, 1.57], [2.0, 9.7, 11.28], [1.75, 8.17, 3.48], [8.05, 9.97, 1.52], [10.25, 11.36, 10.63], [8.25, 4.01, 11.58], [12.87, 11.55, 0.1], [12.92, 1.61, 12.7], [6.86, 5.11, 4.62], [7.82, 7.46, 4.22], [3.64, 7.31, 2.1], [13.18, 7.57, 5.75], [4.92, 3.13, 6.84], [12.69, 9.32, 8.59], [8.05, 6.17, 8.39], [3.96, 13.08, 4.09]], "S": [[11.73, 5.16, 11.61], [5.44, 1.06, 9.8], [0.5, 10.33, 1.43], [3.6, 10.2, 12.82], [8.99, 12.09, 0.45], [1.6, 6.44, 4.99], [8.39, 1.66, 8.25], [9.58, 9.91, 3.27], [8.77, 13.13, 10.73], [5.31, 5.32, 6.46], [3.27, 5.17, 1.93], [7.58, 2.18, 12.7], [12.27, 0.73, 9.35], [13.09, 5.65, 2.59], [9.95, 4.72, 8.63], [12.55, 13.63, 1.05], [11.0, 3.28, 0.93], [4.06, 3.04, 12.63], [4.68, 8.09, 9.33], [8.62, 3.6, 5.48], [9.62, 8.81, 13.62], [0.49, 2.33, 3.11], [0.79, 3.17, 13.56], [4.15, 11.49, 9.47], [9.54, 6.41, 2.9], [2.16, 11.93, 5.42], [5.31, 6.92, 12.61], [4.44, 10.91, 3.0], [6.24, 3.55, 3.23], [4.59, 9.25, 5.99], [13.58, 11.29, 8.17], [12.34, 11.13, 4.45], [3.48, 2.51, 5.23], [0.27, 7.58, 8.02], [12.8, 0.4, 5.76], [11.72, 5.85, 5.99], [5.49, 12.6, 5.93]], "Se": [[9.32, 12.61, 5.94], [1.77, 4.69, 7.94], [7.09, 13.52, 2.82], [6.17, 7.31, 2.23], [10.66, 9.21, 7.34], [1.46, 0.3, 11.86], [2.18, 1.06, 8.22], [1.49, 7.51, 12.29], [6.58, 4.75, 9.91], [7.31, 10.33, 8.1], [7.03, 9.95, 11.92], [12.33, 8.97, 10.91], [8.36, 5.6, 13.32], [8.93, 7.51, 10.39], [5.45, 13.16, 13.06]]}}, "density": {"method": "The volume that VASP's r²SCAN+rVV10 gave after the learned potential's quench.", "known_error": "It was about 4% under the measured density in 32 chalcogenide glasses and films.", "g_per_cm3": 3.83}, "thermal_conductivity": {"method": "Calculated by the harmonic theory of Allen and Feldman, in r²SCAN+rVV10 without spin, by our plane-wave PAW DFT code. That relaxed the cell's atoms again at its volume, to 0.003 eV/Å, and found its force constants by perturbation theory, at 300 eV and Γ. They were interpolated to 4×4×4 wavevectors, with the long-ranged forces of the Born charges. A mode's diffusivity sums its couplings to the others by the heat flux, and we gave that sum's delta function a Gaussian's standard deviation of 0.51 meV, which is four spacings of the lower half of the modes. The modes have Bose–Einstein statistics, and the structure is frozen at every temperature. Anharmonicity, the long free paths of sound waves, any electrons' heat and a film's interfaces are left out.", "known_error": "It usually reads low, and it failed its check on changes. For about 35 chalcogenide glasses and films at room temperature, it gave a median of about 0.75 of the measured value, and 0.6 to 1.15 for eight in ten. Most bulk selenides read about 0.7, as did Ge₂Sb₂Te₅, the best-measured film, while one laboratory's films and two Te-rich glasses mostly read high. It followed the changes among bulk Ge–Ga–Se glasses, but among like tellurides it did worse than assuming none. Other temperatures are unchecked, and many such glasses soften or crystallise below 600 K.", "at_300_k_w_per_m_k": 0.209, "along_x_y_and_z_at_300_k_w_per_m_k": [0.227, 0.203, 0.197], "by_temperature_w_per_m_k": {"100 K": 0.174, "150 K": 0.193, "200 K": 0.202, "250 K": 0.206, "300 K": 0.209, "400 K": 0.212, "500 K": 0.213, "600 K": 0.214}}, "dielectric_response": {"method": "Perturbation theory in r²SCAN+rVV10 by our DFT code, on one shifted k-point, with the ions' part from the harmonic modes at Γ. One soft mode can dominate that part in a cell.", "known_error": "These weren't checked against measurements, and defect levels in a quenched cell's gap can inflate them. In 99 chalcogenide cells the electronic constant was a median 6% above that of a method in VASP, and the static one 9%.", "electronic_dielectric_constant": 8.51, "static_dielectric_constant": 15.5, "mean_born_charges_e": {"Ge": 2.1, "S": -2.02, "Se": -1.75}}, "run_times": ["r²SCAN+rVV10 relaxation, perturbation theory with a field and Allen–Feldman sums in our DFT code (100 atoms): 596 s on 16 vCPUs (AMD EPYC)."]}